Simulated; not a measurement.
{"formula": "Ag3PuBr2F6", "space_group": "C2/m", "property": "relaxed structure and formation energy", "method": {"name": "r²SCAN", "program": "dft", "known_error": "On compounds of Pa to Cm in our tests, with or without rVV10, it missed over 50 measured formation enthalpies by 0.07 to 0.08 eV per atom and 147 volumes by 2.2% on average."}, "notes": ["The values with spin–orbit coupling rest on a further run, with no atom moved and the spins started along c. All the others leave it out. With Pa to Cm we haven't tested the coupling's effect on the formation energy against measurement, and it can differ much between functionals and between programs.", "The hull is built from a list of measured and predicted phases of these elements, in the same method. Most of those were relaxed by a learned potential and then loosely by DFT, which in a few left the potential's cell as it was.", "In our tests the cohesive energies of 22 transition metals missed by 0.4 eV per atom on average, and a compound carries its elements' errors in proportion.", "In our tests the cohesive energies of Th to Cm missed by up to 1 eV per atom.", "The density takes Pu's mass number as 244.", "The states at the Fermi level are averaged over about 0.1 eV.", "A label such as Ag1 counts that element's sites, in the structure's order.", "Our list of phases has no other structure of this formula, so none was compared.", "A partly filled 5f shell has several states in r²SCAN, and a calculation can end in one that is up to 0.1 eV per atom above the lowest, with another gap and another ranking of the magnetic orders.", "The moments on plutonium are the spins alone, without the orbital moment, which opposes the spin and is usually as large or larger. The real moments on plutonium, and their order, may be quite different, or they may vanish.", "Plutonium has no stable isotope, so this crystal is radioactive.", "Without a U, r²SCAN can turn an insulating oxide or halide with moments into a metal.", "r²SCAN can give a metal moments that are too large, or that the real one lacks, and can choose the wrong order."], "structure": {"cell": {"a": 13.959, "b": 7.097, "c": 4.788, "beta": 90.09}, "sites": [["Ag", "2a", 0, 0, 0], ["Ag", "4f", 0.25, 0.25, 0.5], ["Pu", "2d", 0, 0.5, 0.5], ["Br", "4i", 0.1847, 0, 0.1613], ["F", "4i", 0.3729, 0, 0.725], ["F", "8j", 0.0594, 0.2859, 0.7444]], "relaxed_in": "r²SCAN", "before_relaxation": {"source": "a calculated one from the Alexandria database", "space_group": "C2/m", "cell": {"a": 14.561, "b": 7.2, "c": 5.057, "beta": 95.09}, "sites": [["Ag", "2a", 0, 0, 0], ["Ag", "4f", 0.25, 0.25, 0.5], ["Pu", "2d", 0, 0.5, 0.5], ["Br", "4i", 0.1814, 0, 0.1758], ["F", "4i", 0.3761, 0, 0.6827], ["F", "8j", 0.0548, 0.289, 0.7505]]}}, "values": {"formation_energy_eV_per_atom": -2.049, "energy_above_hull_meV_per_atom": 67, "cohesive_energy_eV_per_atom": 3.7, "band_gap_eV": 0.0, "states_at_fermi_level_per_eV_per_atom": 0.71, "unenhanced_sommerfeld_coefficient_mJ_per_K2_per_mol_of_atoms": 1.68, "density_g_per_cm3": 5.89, "volume_Å3_per_atom": 19.77, "magnetic_order": "antiferromagnetic", "kind_of_order_is_decided_in_this_method": true, "net_moment_μB_per_formula_unit": 0.0, "formation_energy_with_spin_orbit_eV_per_atom": -2.075, "band_gap_with_spin_orbit_eV": 0.0, "states_at_fermi_level_with_spin_orbit_per_eV_per_atom": 0.59, "dimensions_of_bonding": 3, "is_polar": false, "nearest_neighbours_Å": {"Pu–F": 2.08, "Ag–F": 2.51, "Ag–Br": 2.57}, "neighbours": {"Ag1": "4 F at 2.51 Å and 2 Br at 2.69 Å", "Ag2": "2 Br at 2.57 Å and 4 F (2 at 2.69 and 2 at 2.92 Å)", "Pu": "6 F (2 at 2.08 and 4 at 2.09 Å) [PuF₆ octahedron, angles 87 to 93°]", "Br": "3 Ag (2 at 2.57 and 1 at 2.69 Å)", "F1": "1 Pu at 2.08 Å and 2 Ag at 2.69 Å", "F2": "1 Pu at 2.09 Å and 2 Ag at 2.51 and 2.92 Å"}, "shortest_distances_of_other_pairs_Å": {"Ag–Ag": 3.55, "Ag–Pu": 3.91}, "lowest_mixture_of_other_formulas": [{"formula": "Ag2PuF6", "space_group": "P-62m", "share_of_atoms": 0.375, "formation_energy_eV_per_atom": -2.712, "structure_is_from": "our own calculations"}, {"formula": "Ag3Br4", "space_group": "C2/m", "share_of_atoms": 0.292, "formation_energy_eV_per_atom": -0.418, "structure_is_by_analogy": true}, {"formula": "PuF4", "space_group": "C2/c", "share_of_atoms": 0.208, "formation_energy_eV_per_atom": -3.897, "structure_is_from": "the Materials Project"}, {"formula": "AgF2", "space_group": "Pbca", "share_of_atoms": 0.125, "formation_energy_eV_per_atom": -1.328, "structure_is_from": "the Materials Project"}], "energy_above_that_mixture_meV_per_atom": 67}, "notes_on_the_results": {"notes": ["DFT reaches this structure both by itself and after a learned potential has taken the relaxation's first steps. No distortion of lower symmetry was looked for, except any that an order of spins or orbitals brings, so the crystal may be unstable against one.", "Through its 2 Br and 4 F, Ag1 shares corners with 8 Ag (Ag–Br/F–Ag 115 to 121°) and 4 Pu. Through its 2 Br and 4 F, Ag2 shares edges with 2 Ag and 2 Pu, and corners with 4 Ag (Ag–Br/F–Ag 115 to 121°). Through its 6 F, Pu shares edges with 4 Ag, and corners with 4 Ag.", "The formation energy is relative to fcc Ag, distorted δ-Pu (not its usual form, antiferromagnetic in r²SCAN, unlike the real metal), solid Br₂ and F₂ molecules.", "Any gap is under 0.05 eV. Its Fermi level lies about 0.1 eV below a gap of about 0.7 eV, with 2 holes between them for every 24 atoms. r²SCAN puts the filled 5f levels of plutonium too high and the empty ones too low, which can close a gap."]}, "run_times": {"relaxation_and_ground_state": ["The learned potential PET-OMat, first guess at the structure, which DFT may not use (12 atoms): 12 s on 4 vCPUs (Intel Xeon).", "r²SCAN single point, 2 runs (12 atoms, spin-polarised): 68 s (32 k-points) and 98 s (48 k-points) on 4 vCPUs (Intel Xeon).", "r²SCAN single point, 30 runs (spin-polarised): from 16 s (12 atoms, 120 k-points, light settings) to 16 min (24 atoms, 96 k-points, light settings) on 16 vCPUs, summing to 50 min.", "r²SCAN relaxation, 5 runs (spin-polarised): from 44 s (12 atoms, 64 k-points, 2 steps) to 6.8 min (24 atoms, 96 k-points, 7 steps) on 16 vCPUs (Intel Xeon), summing to 17 min.", "r²SCAN relaxation, 2 runs (24 atoms, spin-polarised): 19 min (96 k-points, 6 steps) and 31 min (210 k-points, 2 steps) on 32 vCPUs.", "r²SCAN relaxation, with its SCF unconverged, 2 runs (24 atoms, spin-polarised): 7.5 min (96 k-points) and 11 min (210 k-points) on 16 vCPUs (Intel Xeon).", "r²SCAN single point with band energies (24 atoms, 210 k-points, bands at 280 k-points, spin-polarised): 26 min on 32 vCPUs (Intel Xeon).", "r²SCAN single point with density of states (24 atoms, 40 k-points, 320-point k-mesh for the density of states, spin-polarised): 8.9 min on 16 vCPUs (Intel Xeon).", "r²SCAN+SOC single point with density of states (24 atoms, 40 k-points, 320-point k-mesh for the density of states): 26 min on 16 vCPUs (Intel Xeon).", "Together these used 73 vCPU-hours."]}}